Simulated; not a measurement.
{"formula": "SrCa5Ag6", "space_group": "P2/m", "property": "electric field gradients and quadrupole couplings", "method": {"name": "r²SCAN", "program": "dft", "known_error": "In our tests on 74 crystals, 83 quadrupole couplings of various elements lay typically 10% from the measured ones, and within 25% four times in five, though small ones can be far off."}, "notes": ["The gradients are for atoms at rest. Vzz is the tensor's principal value of largest size. A coupling is the size of eQVzz/h, for the isotope's tabulated quadrupole moment Q (Stone, IAEA, INDC(NDS)-0833, 2021). A site's number counts its element's sites in the structure's order."], "caution": "Some of these results are doubtful; see the notes after them.", "structure": {"cell": {"a": 5.27, "b": 7.421, "c": 8.311, "beta": 107.87}, "sites": [["Sr", "1a", 0, 0, 0], ["Ca", "1b", 0, 0.5, 0], ["Ca", "2m", 0.3326, 0, 0.6638], ["Ca", "2n", 0.335, 0.5, 0.6682], ["Ag", "2j", 0.5, 0.2646, 0], ["Ag", "4o", 0.1691, 0.2585, 0.3421]], "relaxed_in": "r²SCAN", "starting_structure": "a calculated one from the Alexandria database"}, "values": {"sites": {"Sr": {"Vzz_1e21_V_per_m2": -0.31, "asymmetry": 0.71, "isotope": "87Sr", "quadrupole_coupling_size_MHz": 2.3, "highest_NQR_line_MHz": 0.368}, "Ca1": {"Vzz_1e21_V_per_m2": 1.03, "asymmetry": 0.23, "Vzz_axis": "along b", "isotope": "43Ca", "quadrupole_coupling_size_MHz": 1.02, "highest_NQR_line_MHz": 0.217}, "Ca2": {"Vzz_1e21_V_per_m2": -0.48, "asymmetry": 0.38, "Vzz_axis": "along b", "isotope": "43Ca", "quadrupole_coupling_size_MHz": 0.477, "highest_NQR_line_MHz": 0.101}, "Ca3": {"Vzz_1e21_V_per_m2": 0.2, "asymmetry": 0.62, "Vzz_axis": "along b", "isotope": "43Ca", "quadrupole_coupling_size_MHz": 0.196, "highest_NQR_line_MHz": 0.04}, "Ag1": {"Vzz_1e21_V_per_m2": 2.05, "asymmetry": 0.44}, "Ag2": {"Vzz_1e21_V_per_m2": 1.7, "asymmetry": 0.25}}}, "ground_state": {"method": "r²SCAN", "program": "dft", "energy_above_hull_meV_per_atom": 41, "magnetic_order": "none"}, "notes_on_the_results": {"notes": ["At Ca2, a coarser mesh of k-points changes the gradient by 6%.", "At Ca3, a coarser mesh of k-points changes the gradient by 18%.", "At Sr, Ag1 and Ag2, a coarser mesh of k-points may change the gradient by up to a quarter, or by 0.04 × 10²¹ V/m² where it is small."]}, "run_times": {"this_property": ["r²SCAN single point with electric field gradients, 2 runs (12 atoms): 16 s (320 k-points) and 23 s (576 k-points) on 16 vCPUs (AMD EPYC)."]}}